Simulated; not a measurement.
{"reaction": "SiH2Me2 + NH3 → SiHMe2(NH2) + H2", "what": "Exchange of H in dimethylsilane with NH3, in the gas", "ligands": {"Me": "methyl", "NH2": "amido"}, "about": "Each species is calculated as one uncharged molecule in vacuum, in its lowest form found, whatever its form in a real solid, liquid or vapour. Molecules are chosen to fill series, and some have never been made.", "series": ["Exchange of X in SiMe2X2 with NH3, in the gas", "Exchange of H in SiH2Z2 with NH3, in the gas", "Exchange of H in SiH2Me2 with a co-reactant, in the gas"], "method": {"program": "The DFT code, in Gaussian basis sets, with all electrons and scalar relativity (X2C).", "structures": "Shapes, conformers and spins were searched with the learned potential OrbMol-v2. The lowest few of each spin were then relaxed in PBE0-D3(BJ), which also gave the harmonic vibrations. That used x2c-TZVPPall on C and H, and the energies' basis on other atoms.", "energies": "Single points on those structures, each with a search for lower electronic states, in x2c-TZVPPall (quadruple zeta from K on) with added diffuse functions, and with no counterpoise correction. Open shells are unrestricted, and so is a singlet where that lowers it. Each species has the spin that is lowest in ωB97M-V, which is the main method. ωB97M(2) is a double hybrid.", "CCSD(T)": "On restricted Hartree–Fock orbitals, in x2c-TZVPPall, plus MP2's change on going to x2c-QZVPPall with added diffuse functions. Hf to Hg instead have cc-pwCVTZ-PP and cc-pwCVQZ-PP, with core potentials. The valence is correlated, with any shells just under it, and the rest is frozen. It isn't extrapolated to a complete basis.", "thermal_terms": "An ideal gas at 1 bar, of rigid rotors with PBE0-D3(BJ)'s unscaled harmonic vibrations. The entropy of modes under about 100 cm⁻¹ is damped by Grimme's formula. Only one conformer counts, so entropies and free energies of floppy molecules are rough. All the methods share these terms, and the spin–orbit shift.", "charges_and_bond_orders": "Intrinsic charges and spin populations come from the DFT code's own form of intrinsic atomic orbitals, and bond orders are Wiberg–Mayer indices in similar orbitals.", "spin_orbit_coupling": "Only degenerate radicals' first-order lowering is counted, from their PBE0 orbitals, or for a free atom from the DFT code's built-in PBE atom."}, "check_against_measurements": "On 30 measured exchange enthalpies (nearly all the mean, per ligand, of replacing all of a centre's halides, methyls or hydrides with HF or water), ωB97M-V is off by a mean of 5 kJ/mol (11%), and passes the marks that were set beforehand. Its changes between like molecules are 19% off, and 58 of the 58 clear ones have the right sign. The other methods' mean errors are PBE0-D3(BJ) 15% on 32, r²SCAN-D4 10% on 32, ωB97M(2) 9.7%, CCSD(T) 7.6%. Cases that the two ωB97M functionals were probably fitted to don't count for those.", "check_of_the_search": "Of 139 random reactions that were searched again, with 2.5 times the effort and other random starts, 0 of 263 species and 2 of 32 saddles came out over 4 kJ/mol lower. The largest fall in a barrier was 41 kJ/mol (13%). The reaction enthalpies moved by a mean of 0.1 kJ/mol (0.04%). That leaves out 1 whose repeat hadn't ended.", "products_less_reactants": {"enthalpy_at_298_K_kJ_per_mol": {"ωB97M-V": -43.4, "PBE0-D3(BJ)": -38.0, "r²SCAN-D4": -45.2, "ωB97M(2)": -42.1, "CCSD(T)": -43.6}, "agreement": "The 5 values agree on its sign. They span 7 kJ/mol, or 17% of ωB97M-V's.", "its_parts_kJ_per_mol": {"ωB97M-V electronic energy": -29.8, "spin–orbit shift": 0.0, "PBE0-D3(BJ) zero-point energy": -16.7, "heating to 298 K": 3.1}, "PBE0-D3(BJ)_entropy_at_298_K_J_per_mol_K": -21, "ωB97M-V_Gibbs_energy_at_1_bar_kJ_per_mol": {"298 K": -37, "500 K": -34, "700 K": -32}, "D3(BJ)_dispersion's_part_of_PBE0's_value_kJ_per_mol": -4.2}, "barrier": {"path": "One step, in the reactant's spin, in which one molecule of the co-reactant binds to the centre, and passes a hydrogen to the leaving ligand's donor atom. No other mechanism was searched, and one may be faster. Any complex of the two reactants isn't calculated here. Where a Lewis acid meets a base such as NH3 or H2O, the barrier from their complex can be higher by 100 kJ/mol or more.", "search": "It's the lowest found in 16 tries with the learned potential OrbMol-v2, refined in PBE0-D3(BJ). Only the potential's own saddle, which lies close by, was followed downhill to both sides.", "check_against_measurements": "This kind of step is unchecked, as the check had no such case. A check on 9 measured activation energies (of β-hydride elimination from alkyls of B, Al and Ga, and of the decay of SiH4, Si2H6 and GeH4) missed its marks, as only 5 gave a saddle in PBE0. With ωB97M-V added for such saddles, 9 of the same cases give one, and ωB97M-V is off by a mean of 10 kJ/mol (6.3%), and most on Si2H6, whose saddle lies under its products. Its changes between like molecules are 83% off, and too few are clear for a verdict.", "from_the_separate_reactants_to_the_saddle_without_tunnelling": {"enthalpy_at_298_K_kJ_per_mol": {"ωB97M-V": 166.3, "PBE0-D3(BJ)": 152.6, "r²SCAN-D4": 152.3, "ωB97M(2)": 173.4, "CCSD(T)": 175.5}, "agreement": "The 5 values agree on its sign. They span 23 kJ/mol, or 14% of ωB97M-V's.", "its_parts_kJ_per_mol": {"ωB97M-V electronic energy": 176.3, "spin–orbit shift": 0.0, "PBE0-D3(BJ) zero-point energy": -5.4, "heating to 298 K": -4.5}, "PBE0-D3(BJ)_entropy_at_298_K_J_per_mol_K": -141, "ωB97M-V_Gibbs_energy_at_1_bar_kJ_per_mol": {"298 K": 208, "500 K": 238, "700 K": 267}, "D3(BJ)_dispersion's_part_of_PBE0's_value_kJ_per_mol": -9.7}, "saddle_in_PBE0-D3(BJ)": {"imaginary_wavenumber_cm⁻¹": 1241, "breaking": [{"bond": "N–H", "length_Å": 1.181, "order": 0.52}, {"bond": "Si–H", "length_Å": 1.927, "order": 0.28}], "forming": [{"bond": "H–H", "length_Å": 1.178, "order": 0.3}, {"bond": "Si–N", "length_Å": 1.893, "order": 0.59}], "moving_hydrogen's_intrinsic_charge_e": 0.26, "centre's_intrinsic_charge_e": 1.05, "atoms_Å": "Si 0.000 0.000 0.000; H 1.193 -1.511 0.094; H -1.092 0.976 -0.406; C -0.575 -0.516 1.704; H 0.266 -0.802 2.334; H -1.230 -1.388 1.623; H -1.145 0.285 2.180; C 1.540 1.027 -0.272; H 1.327 2.090 -0.136; H 1.899 0.889 -1.296; H 2.343 0.717 0.396; N -0.405 -1.221 -1.388; H 0.497 -1.740 -0.829; H -0.250 -0.884 -2.331; H -1.315 -1.665 -1.332"}}, "rates": {"method": "Transition-state theory for this one path, with no tunnelling or recrossing, for a free precursor molecule in 100 Pa of the co-reactant. It's capped where the step or its reverse would outrun the collisions of hard spheres 5 Å across. Where the two bind by over about 90 kJ/mol, most of the precursor can be held as their complex, and reacts more slowly than this. It's the forward rate alone, in the high-pressure limit, so a small molecule at a reactor's pressure can be far slower, and a surface far faster. The rates aren't checked against measurements, and an error of 10 kJ/mol changes one 8-fold at 300 °C. The methods share their entropies, whose error can be tenfold too, and isn't in the spread.", "200 °C": {"log10_of_the_rate_per_s": {"ωB97M-V": -15.8, "PBE0-D3(BJ)": -14.3, "r²SCAN-D4": -14.3, "ωB97M(2)": -16.6, "CCSD(T)": -16.8}, "spread_across_methods_in_powers_of_ten": 2.6, "in_ωB97M-V": {"set_by": "the saddle", "ΔH_kJ_per_mol": 167, "log10_of_the_prefactor_of_exp(−ΔH/RT)_per_s": 2.6}}, "300 °C": {"log10_of_the_rate_per_s": {"ωB97M-V": -12.6, "PBE0-D3(BJ)": -11.3, "r²SCAN-D4": -11.3, "ωB97M(2)": -13.2, "CCSD(T)": -13.4}, "spread_across_methods_in_powers_of_ten": 2.1, "in_ωB97M-V": {"set_by": "the saddle", "ΔH_kJ_per_mol": 167, "log10_of_the_prefactor_of_exp(−ΔH/RT)_per_s": 2.7}}, "400 °C": {"log10_of_the_rate_per_s": {"ωB97M-V": -10.3, "PBE0-D3(BJ)": -9.2, "r²SCAN-D4": -9.2, "ωB97M(2)": -10.8, "CCSD(T)": -11.0}, "spread_across_methods_in_powers_of_ten": 1.8, "in_ωB97M-V": {"set_by": "the saddle", "ΔH_kJ_per_mol": 168, "log10_of_the_prefactor_of_exp(−ΔH/RT)_per_s": 2.8}}}, "species": [{"species": "SiH2Me2", "name": "dimethylsilane", "formula": "C2H8Si", "spin": "singlet", "starts_relaxed": {"by the learned potential": 16, "by DFT, until clearly higher": 1}, "in_PBE0-D3(BJ)": {"bonds_to_the_centre": [{"ligand": "H", "count": 2, "distances_Å": {"Si–H": 1.491}, "bond_order": 0.94, "relaxed_force_constant_N_per_m": 275, "ligand's_intrinsic_charge_e": -0.14}, {"ligand": "Me", "count": 2, "distances_Å": {"Si–C": 1.871}, "bond_order": 0.93, "relaxed_force_constant_N_per_m": 288, "ligand's_intrinsic_charge_e": -0.28}], "angles_degrees": {"C–Si–C": [111], "C–Si–H": [110], "H–Si–H": [107]}, "centre's_charge_e": {"intrinsic": 0.84, "Bader": 2.77}, "dipole_moment_D": 0.8, "highest_filled_level_eV": -8.82, "orbital_gap_eV": 8.66, "zero_point_energy_kJ_per_mol": 236.2, "entropy_at_298_K_J_per_mol_K": 297, "strongest_harmonic_infrared_bands_[cm⁻¹,km/mol]": [[877, 70], [920, 219], [956, 93], [1276, 45], [2192, 272]], "atoms_Å": "Si 0.000 0.000 0.000; H 0.494 -1.394 -0.186; H -1.256 0.135 -0.792; C -0.367 0.297 1.811; H 0.536 0.181 2.414; H -1.112 -0.409 2.181; H -0.752 1.306 1.969; C 1.277 1.207 -0.643; H 0.927 2.236 -0.537; H 1.488 1.031 -1.699; H 2.215 1.111 -0.091"}}, {"species": "NH3", "name": "ammonia", "formula": "H3N", "smiles": "N", "spin": "singlet"}, {"species": "SiHMe2(NH2)", "name": "aminodimethylsilane", "formula": "C2H9NSi", "spin": "singlet", "starts_relaxed": {"by the learned potential": 24, "by DFT, until clearly higher": 2}, "in_PBE0-D3(BJ)": {"bonds_to_the_centre": [{"ligand": "H", "count": 1, "distances_Å": {"Si–H": 1.499}, "bond_order": 0.86, "relaxed_force_constant_N_per_m": 261, "ligand's_intrinsic_charge_e": -0.19}, {"ligand": "Me", "count": 2, "distances_Å": {"Si–C": 1.866}, "bond_order": 0.9, "relaxed_force_constant_N_per_m": 293, "ligand's_intrinsic_charge_e": -0.29}, {"ligand": "NH2", "count": 1, "distances_Å": {"Si–N": 1.728}, "bond_order": 0.89, "relaxed_force_constant_N_per_m": 375, "ligand's_intrinsic_charge_e": -0.37}], "angles_degrees": {"C–Si–C": [113], "C–Si–H": [108], "C–Si–N": [108], "H–Si–N": [114]}, "centre's_charge_e": {"intrinsic": 1.16, "Bader": 2.9}, "dipole_moment_D": 0.54, "highest_filled_level_eV": -7.14, "orbital_gap_eV": 6.93, "zero_point_energy_kJ_per_mol": 283.7, "entropy_at_298_K_J_per_mol_K": 338, "strongest_harmonic_infrared_bands_[cm⁻¹,km/mol]": [[419, 170], [924, 215], [940, 185], [1274, 70], [2136, 205]], "atoms_Å": "Si 0.000 0.000 0.000; H 0.921 1.012 0.613; C -0.887 -0.871 1.391; H -1.405 -0.151 2.029; H -1.622 -1.578 1.002; H -0.186 -1.423 2.022; C -1.168 0.914 -1.132; H -1.907 0.234 -1.560; H -0.629 1.389 -1.955; H -1.696 1.700 -0.588; N 0.816 -1.200 -0.939; H 1.388 -1.886 -0.474; H 1.240 -0.938 -1.815"}}, {"species": "H2", "name": "hydrogen", "formula": "H2", "smiles": "[H][H]", "spin": "singlet"}], "run_times": ["search over shapes, conformers and spins, with the learned potential OrbMol-v2, 4 runs (2 to 13 atoms): 10 to 23 s each on 4 vCPUs (AMD EPYC).", "PBE0-D3(BJ) relaxations and vibrations, in the DFT code, 4 runs (2 to 13 atoms): 3 to 35 s each on 4 vCPUs (AMD EPYC).", "single points in four functionals, with PBE0's charges and bond orders, in the DFT code, 5 runs (2 to 15 atoms): 10 to 60 s each on 4 vCPUs (AMD EPYC).", "CCSD(T) in a triple-zeta basis, and MP2 in a quadruple-zeta one, in the DFT code (11 atoms): 11 s on 8 vCPUs (AMD EPYC).", "CCSD(T) in a triple-zeta basis, and MP2 in a quadruple-zeta one, in the DFT code, 2 runs (2 to 4 atoms): 3 s each on 4 vCPUs (AMD EPYC).", "CCSD(T) in a triple-zeta basis, and MP2 in a quadruple-zeta one, in the DFT code, 2 runs (13 to 15 atoms): 16 to 29 s each on 16 vCPUs (AMD EPYC).", "search for the saddle point, with the learned potential OrbMol-v2 (15 atoms): 148 s on 4 vCPUs (AMD EPYC).", "PBE0-D3(BJ) saddle search and vibrations, in the DFT code (15 atoms): 75 s on 4 vCPUs (AMD EPYC)."]}